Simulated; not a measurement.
{"formula": "TlH2AsO4", "space_group": "Fdd2", "property": "spin–orbit splittings at the band edges", "method": {"name": "r²SCAN with spin–orbit coupling", "program": "dft", "known_error": "In our tests on 11 semiconductors with no atom heavier than tellurium, r²SCAN's split-off energies were typically 5% under the measured ones (in Carrier and Wei, arXiv:cond-mat/0403409), while its gaps are usually too narrow, and its spin splittings have had only one test against measurement (Sakano et al., arXiv:1205.3005)."}, "notes": ["The bands, and so the gap, were made self-consistent with spin–orbit coupling, with no atom moved.", "Coordinates of k are in the reciprocal axes of the conventional cell.", "The remaining notes are on the crystal's structure and ground state.", "The gap in r²SCAN is typically 20 to 30% too narrow, by our tests.", "With spin–orbit coupling a gap in r²SCAN is usually too narrow, so it needn't be nearer the real one than the gap without."], "values": {"r²SCAN_gap_without_the_coupling_eV": 4.6, "r²SCAN_gap_with_the_coupling_eV": 4.44, "valence_top_at": "near k = (0.89, 0, 0)", "conduction_bottom_at": "near k = (0.65, 0.04, 0.54)", "valence_spin_splitting_meV": 5, "conduction_spin_splitting_meV": 3}, "structure": {"cell": {"a": 10.875, "b": 11.177, "c": 7.481}, "sites": [["Tl", "8a", 0, 0, 0], ["H", "16b", 0.0644, 0.2176, 0.6454], ["As", "8a", 0, 0, 0.5325], ["O", "16b", 0.0349, 0.3786, 0.1513], ["O", "16b", 0.1216, 0.0349, 0.3924]], "relaxed_in": "r²SCAN", "starting_structure": "a guess, made by putting other elements into another crystal's structure, and relaxing or resizing it with learned potentials"}, "ground_state": {"method": "r²SCAN", "program": "dft", "energy_above_hull_meV_per_atom": 0, "magnetic_order": "none"}, "notes_on_the_results": {"notes": ["Without the coupling, neither edge is a threefold level that lies clear of the other bands, so no split-off energy is given.", "Spins at the valence edge: the band's two branches lie 5.1 meV apart. The edge lies 0.064 Å⁻¹ from the zone-boundary point k = (1, 0, 0), where time reversal makes them meet, and 5.0 meV higher than the band there. The mean of the two branches is higher at the edge too, and without the coupling the edge already lies 0.07 Å⁻¹ from that point. So it has been moved by something besides the splitting, and no linear coefficient describes it. Close to that point the band's branches part by 2αk, with α of 0.21 eV Å along [1 0 0] and next to nothing across it, which doesn't count as the edge's.", "Spins at the conduction edge: the band's two branches lie 2.9 meV apart. The edge is a valley away from the k-points at which time reversal makes them meet, so it has no linear coefficient. Of such points the band comes nearest to the edge at the zone-boundary point k = (0.5, 0.5, 0.5), 109 meV higher, near which its branches part by 2αk, with α of 0.18 eV Å roughly along [3 2 −2], 0.11 roughly along [1 −2 −3], and 0.07 at right angles to both."]}, "run_times": {"this_property": ["r²SCAN+SOC single point with band energies (16 atoms, 36 k-points, with a search for the band edges over many further k-points): 35 s on 16 vCPUs (Intel Xeon)."]}}